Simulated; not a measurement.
{"property": "adsorption energy", "adsorbate": "F", "adsorbate_name": "fluorine atom", "adsorbate_formula": "F", "surface": "bare θ-TaN(0001), ending in Ta", "series": ["Adsorption of single atoms on bare θ-TaN(0001), ending in Ta, changing the element", "Adsorption of the radicals CH3, NH2, OH and F on bare θ-TaN(0001), ending in Ta, changing the element", "Adsorption of F on the bare close-packed faces of TiN, TaN and WC, changing the compound"], "definition": "The energy of the slab with one adsorbate, less those of the relaxed clean slab and the free adsorbate, so that a negative one means binding. It has no zero-point, thermal or spin–orbit term.", "method": "Plane-wave PAW DFT, with a dipole correction and Gaussian smearing of 0.2 eV, extrapolated to none. r²SCAN+rVV10 relaxed the slabs at a cutoff of 570 eV with a shifted 2×2 mesh, and their energies are single points with a shifted 3×3 mesh. rev-vdW-DF2, vdW-DF2 and RPBE each relaxed the lowest structure and its references again, with no search of its own (so a looser form may be lower in it) and with the slab scaled to its own lattice, at 510 eV (570 for vdW-DF2). The free adsorbate is in a box, at Γ with 0.01 eV of smearing. The DFT code's cutoffs are the middle of a smooth edge, and its single points have its search for lower electronic states. The slab's runs have no spin, and that with the adsorbate was tested for a magnetic state.", "slab": "The slab was cut from the bulk crystal, with 7 atomic layers, and Ta outermost on both sides. The lowest 3 are held at the bulk's places. Its cell has 48 Ta and 36 N, and one adsorbate on one side, which is 1.12 per nm².", "search": "The learned potential PET-MAD with D3 and another learned potential proposed poses from 128 starts and 8 further moves. DFT took a few steps in 4 trials, and went on to relax 3. The search didn't look for reactions with the surface or for sites beneath it, which may lie lower. Starts were put in contact, so a barrier may lie between the gas and a structure here.", "known_errors": "Against 5 measured energies of small molecules on RuO₂, IrO₂ and TiN, r²SCAN+rVV10 failed our check. It missed them by 0.47 eV on average (41% of their mean), mostly binding too strongly. The other methods' errors in the energies were 31% in rev-vdW-DF2, 17% in vdW-DF2 and 36% in RPBE. None of those adsorbates had F. Against the RPA on its own structures, on Cu, Ru, Mo and TiN, r²SCAN+rVV10 bound molecules more strongly by 0.42 eV on average (44%, in 38 cases), and atoms and radicals by 0.45 eV (12%, in 17). rev-vdW-DF2 did so by 21% and 13%. In 70 random cases, two searches that were at least as thorough as this one differed by over 0.05 eV in five (by up to 1.2 eV, or about 50%), and in a sixth only one of them found a minimum with the molecule whole. So a lower structure is missed in a few per cent or more. In 25 cases, 1.3 to 2 times the area moved the energy by 0.02 eV on average (1%), and 0.19 at most. On ten metallic faces two more held layers moved CO's and O's energies by 0.06 eV on average (2%), and by 0.13 at most.", "notes": ["θ-TaN has the structure of WC, and isn't the usual hexagonal phase, ε. Barrier films are mostly cubic or amorphous.", "The energies here count from a higher, metastable form."], "adsorption_energy_eV": {"r²SCAN+rVV10": -6.16, "rev-vdW-DF2": -6.07, "vdW-DF2": -5.81, "RPBE": -5.48}, "agreement": "The 4 functionals agree on the sign. They span 0.68 eV, or 11% of r²SCAN+rVV10's value.", "the_same_from_half_of_F2_eV": {"r²SCAN+rVV10": -5.3, "rev-vdW-DF2": -4.89, "vdW-DF2": -4.9, "RPBE": -4.5}, "in_r²SCAN+rVV10": {"geometry": {"about": "A bond here is a distance within 0.4 Å of the sum of two covalent radii, or 0.3 Å with H.", "binding": "It is bonded to 3 Ta of the surface, in a hollow with an atom of the next layer beneath it.", "bonds_to_the_surface": {"adsorbate F to surface Ta (which had 3 N among its neighbours)": {"ang": [2.17, 2.21, 2.21], "bond_index_ICOBI": [0.3, 0.28, 0.28]}}, "height_of_its_lowest_F_over_the_outermost_Ta_ang": 1.35, "largest_move_in_the_slab_but_for_H_ang": {"Ta": 0.04}, "shortest_distance_to_its_periodic_images_ang": 10.15}, "parts_of_the_energy_eV": {"straining_the_slab": 0.08, "joining_the_two_in_those_shapes": -6.24}, "rVV10's_term_within_the_whole_eV": -0.1, "bader_charges_e": {"net_on_the_adsorbate's_atoms": -0.77, "at_its_closest_bonds_before_and_after": {"surface Ta (which had 3 N among its neighbours)": [0.79, 1.02]}}, "work_function_clean_and_covered_eV": [5.23, 5.1], "d_band_centre_of_the_clean_site_from_the_fermi_level_eV": {"Ta": 1.42}, "moments_muB": {"free_adsorbate": 1.0, "clean_slab": 0.0, "slab_with_the_adsorbate": 0.0, "of_which_on_the_adsorbate_by_hirshfeld": 0.0}, "vibrations": {"about": "Harmonic and unscaled. The slab is fixed. Modes against the surface are rough, and those under 100 cm⁻¹ aren't listed.", "adsorbed_per_cm": [402, 247, 225], "change_of_zero_point_energy_on_adsorption_eV": 0.05}, "other_relaxed_structures": [{"binding": "It is bonded to 3 Ta of the surface, in a hollow with no atom of the next layer beneath it.", "closest_bonds": ["adsorbate F to surface Ta (which had 3 N among its neighbours), 2.22 Å", "adsorbate F to surface Ta (which had 3 N among its neighbours), 2.25 Å"], "energy_from_the_same_zero_eV": -5.56}], "structure": {"about": "In Å, from the slab's nearest atom, with z along the outward normal.", "cell_ang": [[10.15, 0.0, 0.0], [-5.075, 8.79, 0.0], [0.0, 0.0, 26.0]], "adsorbate": ["F 0.85 1.48 1.35"], "nearest_atoms_of_the_slab": ["Ta 0.00 0.00 0.00", "Ta 0.00 3.00 0.00", "Ta 2.60 1.50 0.00", "N 0.87 1.50 -1.43", "Ta -2.55 1.50 0.00", "Ta 2.57 -1.46 0.00", "Ta 2.57 4.45 0.00", "N -1.67 0.02 -1.46", "N 0.86 -1.44 -1.46", "N -1.67 2.97 -1.46"]}}, "as_the_other_functionals_relaxed_it": {"rev-vdW-DF2": {"lattice_longer_by_percent": 0.3, "bond_from_its_F_to_Ta_ang": 2.19}, "vdW-DF2": {"lattice_longer_by_percent": 2.7, "bond_from_its_F_to_Ta_ang": 2.25}, "RPBE": {"lattice_longer_by_percent": 1.2, "bond_from_its_F_to_Ta_ang": 2.23}}, "orbital_levels_from_the_vacuum_eV": {"about": "An empty level within 1.2 eV of the vacuum is left out.", "r²SCAN+rVV10": {"free_adsorbate": {"highest_filled": -10.74, "lowest_empty": -8.07}}}, "runs_below": "They are those on the slab with its adsorbate, and any that ran out of memory. The references' had like inputs, and are left out with their warnings. The first steps were stopped after six on purpose, which the DFT code can call a failure.", "run_times": ["relaxations with a learned potential, and not DFT (85 atoms): 6 s on one shared H100.", "search for poses with the learned potential PET-MAD-S 1.6.0 and D3 (85 atoms): 239 s on 16 vCPUs (Intel Xeon).", "r²SCAN+rVV10 first steps from several poses in the DFT code (85 atoms): 688 s on 8 vCPUs (AMD EPYC).", "r²SCAN+rVV10 relaxation (85 atoms): 151 s on 8 vCPUs (AMD EPYC).", "r²SCAN+rVV10 forces at displaced structures, for vibrations, in the DFT code (85 atoms): 391 s on 8 vCPUs (AMD EPYC).", "r²SCAN+rVV10 single point (85 atoms): 2,154 s on 16 vCPUs (AMD EPYC).", "r²SCAN+rVV10 single point (85 atoms): 453 s on 8 vCPUs (AMD EPYC).", "run in the DFT code that needed more memory: 405 s on 8 vCPUs (AMD EPYC).", "rev-vdW-DF2 relaxation (85 atoms): 139 s on 8 vCPUs (AMD EPYC).", "rev-vdW-DF2 single point (85 atoms): 147 s on 8 vCPUs (Intel Xeon).", "vdW-DF2 relaxation (85 atoms): 117 s on 8 vCPUs (AMD EPYC).", "vdW-DF2 single point (85 atoms): 260 s on 8 vCPUs (Intel Xeon).", "RPBE relaxation (85 atoms): 117 s on 8 vCPUs (AMD EPYC).", "RPBE single point (85 atoms): 85 s on 8 vCPUs (AMD EPYC)."]}